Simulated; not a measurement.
{"material": "amorphous Si₆₄Zr₂₃B₁₃ oxide", "family": "silicate glasses and oxynitrides", "design": {"base": "Si", "second": "B", "second_percent": 13, "third": "Zr", "third_percent": 23, "fourth": null, "fourth_percent": 0, "nitrogen": 0}, "nominal_atomic_percent": {"B": 4.43, "O": 65.93, "Si": 21.81, "Zr": 7.84}, "method": "One cell of this glass, which learned potentials quenched from the melt and DFT then relaxed. One cell's values scatter about the glass's. Springs kept the hot anions from pairing. So fast a quench leaves more disorder than a real glass has, and the composition may really crystallise or unmix. VASP then calculated the cells in r²SCAN+rVV10 at one k-point, without spin. A cell counts as relaxed if no force is over 0.15 eV/Å. A learned potential proposes how the ions follow a strain or a field, and directions in which it slides are pinned. That can leave one cell's modulus a fifth too high. The moduli are Voigt's averages, an upper bound. Neighbours are counted within 1.32 times the cation's usual distance to its three nearest anions, and their means are over the cations. The mean bond length averages each kind of bond's median. The formation energy is from the elements' crystals and molecules, whose runs had their own cutoff and k-meshes, with no correction. The electrons' responses are plain r²SCAN's. The spectrum is of independent electrons on a finer mesh, with the empty bands raised by HSE06's shift. Tauc's line is fitted where α is 30,000 to 200,000 per cm, and no gap is given where it ends well below the cells' lowest transitions. The index is at 633 nm, from ε∞ in a finite field, with that spectrum's dispersion.", "check_against_measurements": {"summary": "Against measurements on dense films and bulk glasses of oxides and oxynitrides, this method's mean error, and its root-mean-square error in a change, were: density 1% low and 5% (45 cases); Young's modulus 18% low and 21% (29 cases); index 1% high and 3% (34 cases); dielectric constant κ 3% low and 37% (76 cases); Tauc gap 13% low and 23% (31 cases, and 1 with no value). Over amorphous materials of all sorts, they were 1% high and 2% for 50 bond lengths, and 1% high and 13% for 53 coordination numbers. No formation energy or thermal conductivity was compared.", "properties": {"density": {"bar": "met", "least_change_taken_as_resolved": "12%"}, "Young's modulus": {"bar": "missed, with an error in a change of 21% (23% among films), against a bar of 11% and 64% for predicting no change", "least_change_taken_as_resolved": "26%"}, "refractive index": {"bar": "missed, with an error in a change of 4.1% among films, against a bar of 3.5% and 19% for predicting no change", "least_change_taken_as_resolved": "7%"}, "dielectric constant κ": {"bar": "missed, with an error in a change of 37% (45% among films), against a bar of 15% and 90% for predicting no change", "least_change_taken_as_resolved": "57%"}, "Tauc gap": {"bar": "missed, with an error in a change of 23%, against a bar of 9% and 39% for predicting no change", "least_change_taken_as_resolved": "26%"}, "mean bond length": {"bar": "missed, with an error in a change of 2.7% among films, against a bar of 2% and 22% for predicting no change", "least_change_taken_as_resolved": "4%"}, "mean coordination number": {"bar": "missed, with an error in a change of 13% (15% among films), against a bar of 10% and 69% for predicting no change", "least_change_taken_as_resolved": "17%"}}}, "atoms_in_the_cell": {"B": 4, "O": 66, "Si": 22, "Zr": 8}, "density_g_per_cm3": 2.828, "youngs_modulus_gpa": 48.529, "mean_coordination": 4.118, "mean_bond_length_angstrom": 1.708, "formation_energy_ev_per_atom": -3.049, "bulk_modulus_gpa": 30.965, "shear_modulus_gpa": 19.587, "failures": [], "structure_from_the_learned_potential": {"cubic_cell_side_angstrom": 11.317, "positions_angstrom": {"B": [[9.513, 6.08, 10.979], [3.939, 9.351, 4.279], [4.202, 10.701, 2.228], [4.195, 1.28, 6.024]], "O": [[9.677, 7.372, 11.218], [5.434, 6.074, 10.472], [0.356, 3.627, 9.926], [9.981, 8.418, 6.696], [5.304, 0.891, 5.332], [6.932, 11.173, 10.301], [3.396, 5.371, 1.428], [7.78, 9.016, 4.099], [4.298, 1.464, 7.391], [10.801, 1.594, 6.96], [5.226, 4.79, 3.112], [1.281, 3.183, 1.167], [3.752, 6.776, 3.676], [2.464, 6.46, 6.065], [9.742, 5.107, 0.632], [5.258, 9.358, 4.595], [0.834, 2.988, 4.672], [10.583, 1.294, 0.571], [10.64, 1.084, 3.67], [7.886, 8.867, 9.394], [5.356, 7.087, 1.591], [5.665, 8.757, 10.768], [8.879, 5.981, 4.621], [4.211, 5.137, 7.709], [0.575, 9.066, 2.026], [7.644, 1.557, 7.761], [6.982, 8.882, 6.592], [9.458, 3.115, 4.833], [10.582, 10.1, 11.172], [3.729, 0.511, 9.789], [9.348, 10.667, 5.534], [9.403, 3.967, 7.775], [1.815, 0.984, 8.025], [5.195, 0.202, 2.67], [1.614, 4.742, 7.828], [1.156, 6.63, 1.103], [3.858, 10.607, 0.909], [10.914, 0.7, 9.408], [0.05, 10.428, 7.4], [6.879, 4.375, 5.144], [8.772, 3.029, 10.225], [2.995, 1.466, 5.372], [3.49, 9.921, 3.118], [7.686, 4.491, 2.57], [7.029, 4.281, 8.792], [6.236, 2.44, 3.445], [7.509, 0.3, 3.985], [1.745, 0.833, 2.529], [3.007, 2.987, 3.197], [2.979, 3.028, 9.201], [10.538, 3.603, 2.624], [3.053, 4.007, 5.645], [0.383, 9.812, 4.902], [6.412, 6.942, 4.893], [3.377, 7.509, 11.234], [7.767, 6.207, 7.021], [3.397, 1.812, 0.761], [2.374, 5.272, 10.331], [5.517, 2.639, 10.067], [7.829, 9.414, 0.714], [1.554, 0.108, 11.104], [9.647, 10.204, 2.878], [3.004, 8.754, 5.071], [10.287, 7.161, 2.458], [9.094, 5.721, 9.706], [1.222, 7.086, 3.795]], "Si": [[11.259, 0.198, 10.903], [2.581, 7.242, 4.675], [2.864, 5.095, 6.827], [0.259, 0.603, 7.945], [1.739, 4.145, 9.329], [7.074, 9.583, 10.608], [2.338, 2.231, 1.919], [10.728, 2.638, 3.958], [6.523, 3.999, 3.578], [7.507, 5.857, 5.473], [3.214, 1.492, 8.609], [8.611, 4.276, 9.138], [5.017, 7.399, 0.003], [6.021, 0.913, 3.867], [4.474, 6.017, 2.46], [10.627, 9.784, 6.118], [2.443, 2.854, 4.71], [8.586, 10.421, 4.103], [0.574, 7.483, 2.37], [6.569, 8.543, 5.068], [3.142, 0.409, 11.298], [2.52, 6.196, 0.345]], "Zr": [[9.674, 8.937, 1.122], [5.153, 4.479, 9.349], [0.418, 10.802, 3.195], [10.794, 3.249, 0.38], [9.426, 5.294, 2.86], [7.167, 1.71, 9.649], [8.327, 7.985, 7.704], [9.078, 2.411, 6.676]]}}, "structure_relaxed_by_dft": {"cubic_cell_side_angstrom": 11.283, "positions_angstrom": {"B": [[9.456, 6.0, 11.002], [3.881, 9.364, 4.343], [4.229, 10.642, 2.244], [4.19, 1.276, 6.007]], "O": [[9.477, 7.301, 11.263], [5.403, 6.036, 10.443], [0.338, 3.559, 9.824], [10.02, 8.359, 6.703], [5.314, 0.897, 5.336], [6.92, 11.139, 10.207], [3.384, 5.391, 1.398], [7.654, 9.05, 4.085], [4.265, 1.483, 7.37], [10.689, 1.605, 6.942], [5.248, 4.857, 3.082], [1.347, 3.212, 1.032], [3.731, 6.832, 3.631], [2.49, 6.412, 6.034], [9.731, 5.029, 0.67], [5.178, 9.386, 4.74], [0.903, 3.018, 4.627], [10.618, 1.207, 0.644], [10.546, 1.087, 3.854], [7.931, 8.835, 9.402], [5.335, 7.128, 1.552], [5.639, 8.733, 10.652], [8.766, 6.068, 4.582], [4.245, 5.106, 7.678], [0.515, 9.036, 2.052], [7.626, 1.633, 7.648], [7.029, 8.867, 6.626], [9.556, 3.398, 4.731], [10.501, 9.993, 11.144], [3.688, 0.453, 9.737], [9.303, 10.58, 5.557], [9.383, 3.961, 7.689], [1.766, 1.098, 8.014], [5.253, 0.151, 2.668], [1.653, 4.66, 7.756], [1.128, 6.638, 1.096], [3.89, 10.514, 0.92], [10.872, 0.661, 9.412], [0.093, 10.433, 7.357], [6.856, 4.365, 5.132], [8.82, 2.967, 10.168], [3.005, 1.442, 5.314], [3.473, 9.934, 3.161], [7.708, 4.407, 2.56], [7.047, 4.234, 8.813], [6.146, 2.456, 3.426], [7.536, 0.399, 4.032], [1.658, 0.914, 2.528], [3.048, 2.994, 3.125], [3.012, 3.036, 9.229], [10.589, 3.489, 2.521], [3.153, 3.976, 5.587], [0.371, 9.782, 4.856], [6.306, 6.956, 4.95], [3.344, 7.506, 11.154], [7.725, 6.176, 7.028], [3.401, 1.723, 0.752], [2.286, 5.289, 10.277], [5.499, 2.571, 10.001], [7.735, 9.426, 0.748], [1.554, 11.264, 11.095], [9.574, 10.207, 2.881], [2.922, 8.744, 5.087], [10.227, 7.091, 2.491], [9.148, 5.648, 9.69], [1.195, 7.031, 3.799]], "Si": [[11.227, 0.108, 10.893], [2.558, 7.228, 4.662], [2.908, 5.046, 6.778], [0.227, 0.643, 7.93], [1.73, 4.119, 9.283], [7.052, 9.558, 10.564], [2.336, 2.249, 1.857], [10.77, 2.656, 3.927], [6.497, 4.002, 3.556], [7.433, 5.876, 5.473], [3.202, 1.501, 8.604], [8.643, 4.227, 9.091], [4.983, 7.395, 11.242], [6.015, 0.924, 3.867], [4.458, 6.059, 2.427], [10.622, 9.741, 6.108], [2.506, 2.846, 4.645], [8.534, 10.411, 4.127], [0.535, 7.45, 2.385], [6.506, 8.558, 5.128], [3.14, 0.318, 11.262], [2.481, 6.201, 0.32]], "Zr": [[9.564, 8.875, 1.161], [5.151, 4.433, 9.323], [0.358, 10.81, 3.172], [10.765, 3.177, 0.336], [9.44, 5.178, 2.956], [7.171, 1.701, 9.561], [8.366, 7.929, 7.722], [9.019, 2.47, 6.52]]}}, "run_times": ["melt and quench on the learned potential PET-MAD-S 1.6 (with VASP's single points, to correct its pressure), 6 runs (99 to 100 atoms): 6,060 to 8,789 s each on 4 vCPUs (AMD EPYC).", "r²SCAN+rVV10 relaxation in VASP, 6 runs (99 to 100 atoms): 344 to 1,325 s each on 16 vCPUs (AMD EPYC, Intel Xeon).", "r²SCAN response to a field in VASP, 4 runs (99 to 100 atoms): 915 to 2,468 s each on 16 vCPUs (AMD EPYC, Intel Xeon).", "r²SCAN response to a field in VASP (again, by damped steps, as the Born charges had missed their sum rule), 2 runs (99 to 100 atoms): 2,139 to 2,649 s each on 16 vCPUs (AMD EPYC).", "r²SCAN+rVV10 force constants in VASP, 4 runs (99 to 100 atoms): 369 to 708 s each on 16 vCPUs (AMD EPYC, Intel Xeon).", "r²SCAN+rVV10 elastic constants in VASP, 6 runs (99 to 100 atoms): 882 to 1,860 s each on 16 vCPUs (AMD EPYC, Intel Xeon).", "HSE06 levels in VASP, 4 runs (99 to 100 atoms): 175 to 199 s each on 16 vCPUs (AMD EPYC).", "r²SCAN optical spectrum in VASP, 4 runs (99 to 100 atoms): 356 to 986 s each on 16 vCPUs (AMD EPYC, Intel Xeon)."]}